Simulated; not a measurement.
{"material": "Rh7B3", "space_group": "P6_3mc (186)", "method": "Plane-wave PAW DFT in our DFT code, on a perfect, fully ordered crystal, which may really be disordered, or stable only at another pressure or temperature. The main method, r²SCAN, relaxed it at 0 K within its space group, and searched its primitive cell for a lower electronic or magnetic state. Its Fermi surface is in r²SCAN, PBEsol, LAK (the meta-GGA of Lebeda, Aschebrock and Kümmel), HSE06 and r²SCAN with spin–orbit coupling, all from that structure and any moments, with no further search. Spin–orbit coupling is left out unless it's named. The interpolated bands were cut into sheets at a row of energies, for a thermal mean at 295 K, and Chambers's formula was summed over the electrons' semiclassical orbits on them, without magnetic breakdown. Except in any section on phonons, the scattering isn't calculated. Every state is assumed to have either the same mean free path λ or the same relaxation time, whose size then cancels from the weak-field Hall coefficient. In r²SCAN, PBEsol, LAK, HSE06 and r²SCAN with spin–orbit coupling the sheets are the program's coarser ones, since the run with the usual ones failed. The Hall tensors for assumed scattering in r²SCAN, PBEsol, LAK, HSE06 and r²SCAN with spin–orbit coupling, at 295 K, and any bands' parts of them, come instead from further runs, in which our own code summed the weak-field limit of Chambers's formula over the sheets' triangles, with no orbits. Those sheets were cut at the usual accuracy, though in PBEsol, HSE06 and r²SCAN with spin–orbit coupling without the program's optional refinement.", "definitions": "The Hall tensor R is that of E = (R B) × J, and is negative for electrons. Its mean is a third of its trace. The Hall density is 1/|eR|, from that mean, and counts the carriers only for a single round pocket. ρλ is the resistivity times an equal path, and its mean is that of the mean conductivity. The Hall mobility is the size of the mean R over the mean resistivity, so in an anisotropic metal it mixes directions. It's left out where the anisotropy is extreme, or puts it above the mobility for every choice of axes. The ballistic conductance is per area of the named plane. x lies along a, y in the plane of a and b, and z at right angles to both.", "tests": "Our tests, as shares of a Hall tensor's largest component (or of 0.5e-10 m³/C, if that is more), for assumed scattering: in the main method, finer meshes and sheets moved about 4,000 metals' tensors at 0 K by a median 0.3%, about one in 100 by over 10%, and the worst by 56%. Our own sum over the triangles stands in for the orbits where the usual sheets failed, where ρλ differs over tenfold between directions, or where the tensors at 0 and 295 K lie very far apart. In PBEsol, VASP with BoltzTraP2 repeated 131 cells of up to 8 atoms within a median 2.5% for equal paths and 5% for equal times, though a tenth were over about 20% off, and the worst 73%. The finer settings moved the mean transverse magnetoresistance at 100 T nm by a median 0.3% of itself and up to 20%, where it's over 0.001%. HSE06's k-mesh is twice as coarse as the others', and neither it nor the phonons' meshes were tested.", "lab_check": "Our Hall coefficients missed their lab check, which was fixed beforehand for equal paths. In 15 nonmagnetic compounds at room temperature, two of them silicides and none an aluminide, the main method's differed from the measured ones by a median 59%, with one sign wrong, and 5 of 14 elements' signs were wrong too. For equal times the compounds' differed by 57%, with no sign wrong. With the phonons' own scattering they differed by 39%, with no sign wrong, in the 14 that gave a value. Most of the measurements are of films or were read off figures, and three doubtful ones were left out. Other studies of three of our worst misses, which we looked for only afterwards, differ from those used by up to tenfold and lie nearer to ours, so these figures may overstate our errors up to twofold.", "series": ["The B–Rh system: Hall coefficients", "Crystals in P6_3mc with 6 B and 2+6+6 X in the primitive cell: Hall coefficients"], "doubts": ["Some of these results are doubtful; see the notes after them."], "with_the_phonons'_scattering": "Its phonons weren't calculated, so its stability is unchecked too.", "Hall_coefficient_at_295_K_for_assumed_scattering_1e-10_m3_C": {"r²SCAN": {"equal_mean_free_paths": {"field along c": 2.82, "mean": 0.724}, "equal_relaxation_times": {"field along a": -1.14, "field along c": 3.37, "mean": 0.363}}, "PBEsol": {"equal_mean_free_paths": {"field along a": -0.341, "field along c": 2.84, "mean": 0.721}, "equal_relaxation_times": {"field along a": -1.08, "field along c": 3.3, "mean": 0.38}}, "LAK": {"equal_mean_free_paths": {"field along a": -0.065, "field along c": 2.92, "mean": 0.931}, "equal_relaxation_times": {"field along a": 0.347, "field along c": 7.2, "mean": 2.63}}, "HSE06": {"equal_mean_free_paths": {"field along a": -0.713, "field along c": 2.34, "mean": 0.305}, "equal_relaxation_times": {"field along a": -1.78, "field along c": 4.77, "mean": 0.402}}, "r²SCAN with spin–orbit coupling": {"equal_mean_free_paths": {"field along a": 0.183, "field along c": 2.77, "mean": 1.05}, "equal_relaxation_times": {"field along a": -0.329, "field along c": 3.16, "mean": 0.833}}}, "its_mean_for_equal_paths": {"sign": "All 5 methods with a value have it positive, though they share that assumption.", "range_across_methods_1e-10_m3_C": 0.745, "as_percent_of_their_mean_size": 100.0}, "from_that_mean": {"r²SCAN": {"sign": "as of holes", "Hall_density_1e22_per_cm3": 8.62, "Hall_density_per_atom": 1.0, "Hall_mobility_for_each_nm_of_path_cm2_V_s": 0.503}, "PBEsol": {"sign": "as of holes", "Hall_density_1e22_per_cm3": 8.66, "Hall_density_per_atom": 1.0, "Hall_mobility_for_each_nm_of_path_cm2_V_s": 0.509}, "LAK": {"sign": "as of holes", "Hall_density_1e22_per_cm3": 6.7, "Hall_density_per_atom": 0.778, "Hall_mobility_for_each_nm_of_path_cm2_V_s": 0.64}, "HSE06": {"sign": "as of holes", "Hall_density_1e22_per_cm3": 20.5, "Hall_density_per_atom": 2.37, "Hall_mobility_for_each_nm_of_path_cm2_V_s": 0.208}, "r²SCAN with spin–orbit coupling": {"sign": "as of holes", "Hall_density_1e22_per_cm3": 5.97, "Hall_density_per_atom": 0.692, "Hall_mobility_for_each_nm_of_path_cm2_V_s": 0.664}}, "by_band_in_r²SCAN_for_equal_paths": {"about": "The bands near the Fermi level, upwards in energy, but for those with next to no part. Two that a screw axis sticks together on a face of the zone count as one.", "bands": [{"percent_of_the_conductivity": 0.1, "part_of_the_mean_Hall_coefficient_1e-10_m3_C": 0.03}, {"percent_of_the_conductivity": 5.3, "part_of_the_mean_Hall_coefficient_1e-10_m3_C": 0.996}, {"percent_of_the_conductivity": 44.4, "part_of_the_mean_Hall_coefficient_1e-10_m3_C": 2.4}, {"percent_of_the_conductivity": 47.6, "part_of_the_mean_Hall_coefficient_1e-10_m3_C": -2.17}, {"percent_of_the_conductivity": 2.6, "part_of_the_mean_Hall_coefficient_1e-10_m3_C": -0.539}]}, "magnetoresistance": {"about": "The rise of the resistivity in a field, in % and to no finer than 0.001, for equal paths. It depends only on the field times the path. A mean is over fields and currents along x, y and z. These values have no lab check.", "transverse_mean": {"r²SCAN": {"100 T nm": 3.8, "1000 T nm": 60.0}, "PBEsol": {"100 T nm": 3.6, "1000 T nm": 60.0}, "LAK": {"100 T nm": 3.7, "1000 T nm": 59.0}, "HSE06": {"100 T nm": 4.0, "1000 T nm": 62.0}, "r²SCAN with spin–orbit coupling": {"100 T nm": 4.3, "1000 T nm": 65.0}}, "longitudinal_mean": {"r²SCAN": {"100 T nm": 1.0, "1000 T nm": 13.0}, "PBEsol": {"100 T nm": 1.1, "1000 T nm": 13.0}, "LAK": {"100 T nm": 1.0, "1000 T nm": 13.0}, "HSE06": {"100 T nm": 1.1, "1000 T nm": 15.0}, "r²SCAN with spin–orbit coupling": {"100 T nm": 1.1, "1000 T nm": 13.0}}, "in_r²SCAN_at_100_T_nm": {"field along x": {"current along x": 1.1, "current along y": 2.2, "current along z": 6.3}, "field along y": {"current along x": 2.2, "current along y": 1.1, "current along z": 6.2}, "field along z": {"current along x": 2.9, "current along y": 2.9, "current along z": 1.0}}}, "Fermi_surface": {"r²SCAN": {"rho_lambda_1e-16_ohm_m2": {"along a": 13.9, "along c": 15.5, "mean": 14.4}, "mean_speed_1e5_m_s": 1.79, "ballistic_conductance_1e15_S_m2": {"(0001)": 0.47, "(10-10)": 0.523, "(11-20)": 0.522, "(10-11)": 0.516}}, "PBEsol": {"rho_lambda_1e-16_ohm_m2": {"along a": 13.8, "along c": 15.0, "mean": 14.2}, "mean_speed_1e5_m_s": 1.69, "ballistic_conductance_1e15_S_m2": {"(0001)": 0.485, "(10-10)": 0.528, "(11-20)": 0.529, "(10-11)": 0.526}}, "LAK": {"rho_lambda_1e-16_ohm_m2": {"along a": 13.9, "along c": 15.9, "mean": 14.5}, "mean_speed_1e5_m_s": 1.82, "ballistic_conductance_1e15_S_m2": {"(0001)": 0.459, "(10-10)": 0.521, "(11-20)": 0.518, "(10-11)": 0.509}}, "HSE06": {"rho_lambda_1e-16_ohm_m2": {"along a": 14.4, "along c": 15.2, "mean": 14.6}, "mean_speed_1e5_m_s": 2.36, "ballistic_conductance_1e15_S_m2": {"(0001)": 0.465, "(10-10)": 0.506, "(11-20)": 0.503, "(10-11)": 0.514}}, "r²SCAN with spin–orbit coupling": {"rho_lambda_1e-16_ohm_m2": {"along a": 14.7, "along c": 18.4, "mean": 15.8}, "mean_speed_1e5_m_s": 1.62, "ballistic_conductance_1e15_S_m2": {"(0001)": 0.408, "(10-10)": 0.488, "(11-20)": 0.487, "(10-11)": 0.463}}}, "at_0_K": {"Hall_coefficient_1e-10_m3_C": {"r²SCAN": {"equal_mean_free_paths": {"field along c": 1.99}, "equal_relaxation_times": {"field along a": -3.15, "field along c": 2.56, "mean": -1.25}}}, "largest_change_of_a_component_with_finer_meshes_and_sheets_in_r²SCAN": {"equal_mean_free_paths": {"1e-10_m3_C": 0.084, "percent_of_the_largest_component": 4.2}, "equal_relaxation_times": {"1e-10_m3_C": 0.008, "percent_of_the_largest_component": 0.2}}}, "copper_calculated_likewise": {"Hall_coefficient_at_295_K_1e-10_m3_C": {"with_the_phonons'_scattering": {"r²SCAN": -0.399, "PBEsol": -0.389, "RPBE": -0.477}, "equal_mean_free_paths": {"r²SCAN": -0.357, "PBEsol": -0.358, "LAK": -0.35, "HSE06": -0.375}, "equal_relaxation_times": {"r²SCAN": -0.452, "PBEsol": -0.453, "LAK": -0.444, "HSE06": -0.472}}, "transverse_magnetoresistance_at_100_T_nm_percent": {"r²SCAN": 0.027, "PBEsol": 0.027, "LAK": 0.027, "HSE06": 0.028}}, "structure_in_r²SCAN": {"conventional_cell": {"lengths_A": [7.4547, 7.4547, 4.8195], "angles_deg": [90.0, 90.0, 120.0]}, "primitive_vectors_A": [[7.4547, 0.0, 0.0], [-3.7274, 6.456, 0.0], [0.0, 0.0, 4.8195]], "fractional_sites": [["Rh", 0.3333, 0.6667, 0.9997], ["Rh", 0.6667, 0.3333, 0.4997], ["Rh", 0.1228, 0.8772, 0.1495], ["Rh", 0.1228, 0.2456, 0.1495], ["Rh", 0.7544, 0.8772, 0.1495], ["Rh", 0.8772, 0.1228, 0.6495], ["Rh", 0.8772, 0.7544, 0.6495], ["Rh", 0.2456, 0.1228, 0.6495], ["Rh", 0.456, 0.544, 0.5079], ["Rh", 0.456, 0.9121, 0.5079], ["Rh", 0.0879, 0.544, 0.5079], ["Rh", 0.544, 0.456, 0.0079], ["Rh", 0.544, 0.0879, 0.0079], ["Rh", 0.9121, 0.456, 0.0079], ["B", 0.1889, 0.8111, 0.7566], ["B", 0.1889, 0.3778, 0.7566], ["B", 0.6222, 0.8111, 0.7566], ["B", 0.8111, 0.1889, 0.2566], ["B", 0.8111, 0.6222, 0.2566], ["B", 0.3778, 0.1889, 0.2566]]}, "notes_on_the_results": {"doubts": ["In HSE06 the program warned of a possible lower state, with a gap or unpaired spins, though true metals can get that warning too. None was searched for.", "In r²SCAN its bands' parts of the mean Hall coefficient for equal paths nearly cancel, so unequal scattering could change even its sign."]}, "run_times": ["r²SCAN relaxation of the crystal, with a search for lower electronic states, in our DFT code (20 atoms): 209 s on 32 vCPUs (AMD EPYC).", "r²SCAN Fermi sheets at 295 K, with their orbits in a magnetic field, in our DFT code, in which at least one calculation stopped for want of memory: 204 s on 16 vCPUs (Intel Xeon).", "r²SCAN Fermi sheets at 295 K, with their orbits in a magnetic field, in our DFT code (20 atoms): 312 s on 16 vCPUs (Intel Xeon).", "r²SCAN Fermi sheets at 0 K, with their orbits in a magnetic field, in our DFT code, 2 runs (20 atoms): 82 to 89 s each on 16 vCPUs (AMD EPYC, AMD EPYC 9755).", "PBEsol Fermi sheets at 295 K, with their orbits in a magnetic field, in our DFT code, in which at least one calculation stopped for want of memory: 286 s on 16 vCPUs (Intel Xeon).", "PBEsol Fermi sheets at 295 K, with their orbits in a magnetic field, in our DFT code (20 atoms): 81 s on 16 vCPUs (AMD EPYC).", "LAK Fermi sheets at 295 K, with their orbits in a magnetic field, in our DFT code, in which at least one calculation stopped for want of memory: 131 s on 16 vCPUs (AMD EPYC).", "LAK Fermi sheets at 295 K, with their orbits in a magnetic field, in our DFT code (20 atoms): 84 s on 16 vCPUs (AMD EPYC).", "HSE06 Fermi sheets at 295 K, with their orbits in a magnetic field, in our DFT code, in which at least one calculation stopped for want of memory: 453 s on 16 vCPUs (AMD EPYC 9755).", "HSE06 Fermi sheets at 295 K, with their orbits in a magnetic field, in our DFT code (20 atoms): 146 s on 16 vCPUs (Intel Xeon).", "r²SCAN with spin–orbit coupling Fermi sheets at 295 K, with their orbits in a magnetic field, in our DFT code, in which at least one calculation stopped for want of memory, 2 runs: 342 to 408 s each on 16 vCPUs (AMD EPYC).", "r²SCAN with spin–orbit coupling Fermi sheets at 295 K, with their orbits in a magnetic field, in our DFT code (20 atoms): 451 s on 32 vCPUs (AMD EPYC 9755).", "r²SCAN Fermi sheets at 295 K, for the sum over their triangles, in our DFT code, in which at least one calculation stopped for want of memory: 96 s on 16 vCPUs (AMD EPYC).", "r²SCAN Fermi sheets at 295 K, for the sum over their triangles, in our DFT code (20 atoms): 312 s on 32 vCPUs (AMD EPYC).", "PBEsol Fermi sheets at 295 K, for the sum over their triangles, in our DFT code, in which at least one calculation stopped for want of memory: 145 s on 16 vCPUs (Intel Xeon).", "PBEsol Fermi sheets at 295 K, for the sum over their triangles, in our DFT code (20 atoms): 205 s on 32 vCPUs (AMD EPYC).", "LAK Fermi sheets at 295 K, for the sum over their triangles, in our DFT code, in which at least one calculation stopped for want of memory, 2 runs: 73 to 105 s each on 16 vCPUs (AMD EPYC, Intel Xeon).", "LAK Fermi sheets at 295 K, for the sum over their triangles, in our DFT code, 2 runs (20 atoms): 74 to 275 s each on 32 vCPUs (AMD EPYC).", "HSE06 Fermi sheets at 295 K, for the sum over their triangles, in our DFT code, in which at least one calculation stopped for want of memory: 373 s on 16 vCPUs (Intel Xeon).", "HSE06 Fermi sheets at 295 K, for the sum over their triangles, in our DFT code (20 atoms): 249 s on 32 vCPUs (Intel Xeon).", "r²SCAN with spin–orbit coupling Fermi sheets at 295 K, for the sum over their triangles, in our DFT code, in which at least one calculation stopped for want of memory: 324 s on 16 vCPUs (AMD EPYC).", "r²SCAN with spin–orbit coupling Fermi sheets at 295 K, for the sum over their triangles, in our DFT code, in which at least one calculation stopped for want of memory: 332 s on 32 vCPUs (AMD EPYC).", "r²SCAN with spin–orbit coupling Fermi sheets at 295 K, for the sum over their triangles, in our DFT code (20 atoms): 447 s on 32 vCPUs (AMD EPYC)."]}